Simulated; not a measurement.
{"formula": "BaNb2O3(PO4)2", "space_group": "R-3m", "property": "effective masses", "method": {"name": "r²SCAN without spin–orbit coupling or phonons, as the bare bands' conductivity masses, averaged over each edge's carriers at 300 K", "program": "The DFT code and BoltzTraP2 26.3.1", "known_error": "In our tests against HSE06 with spin–orbit coupling, r²SCAN's mean masses were 8% off for the electrons of 12 semiconductors and 13% off for the holes of nine, which were mostly too light."}, "notes": ["A carrier's mass is the harmonic mean over directions.", "The distance to the next band is the least at one k-point, among the states within 0.1 eV of the edge.", "The remaining notes are on the crystal's structure and ground state.", "The gap in r²SCAN is typically 20 to 30% too narrow, by our tests."], "structure": {"cell": {"a": 5.296, "c": 29.096}, "sites": [["Ba", "3a", 0, 0, 0], ["Nb", "6c", 0, 0, 0.129], ["P", "6c", 0, 0, 0.3994], ["O", "6c", 0, 0, 0.3477], ["O", "9d", 0.5, 0, 0.5], ["O", "18h", 0.1585, 0.8415, 0.582]], "relaxed_in": "r²SCAN", "starting_structure": "a calculated one, made by putting other elements into a structure from the Materials Project or the Crystallography Open Database and relaxing it with the learned potential PET-OMat"}, "values": {"electron_mass_mₑ": 1.1, "electron_masses_by_direction_mₑ": {"in the ab plane": 0.73, "along c": 21}, "electron_density_of_states_mass_mₑ": 1.5, "effective_density_of_conduction_states_at_300_K_per_cm3": 4.4e+19, "conduction_bottom_at": "Γ", "distance_to_the_next_conduction_band_eV": 0.14, "hole_mass_mₑ": 2.2, "hole_masses_by_direction_mₑ": {"in the ab plane": 2.2, "along c": 2.1}, "hole_density_of_states_mass_mₑ": 7.2, "effective_density_of_valence_states_at_300_K_per_cm3": 4.8e+20, "valence_top_at": "Γ", "distance_to_the_next_valence_band_eV": 0.0}, "ground_state": {"method": "r²SCAN", "program": "dft", "energy_above_hull_meV_per_atom": 4, "magnetic_order": "none"}, "notes_on_the_results": {"notes": ["Two bands meet at the valence top."]}, "run_times": {"this_property": ["r²SCAN single point with band energies (16 atoms, 49 k-points, bands at 35 k-points): 13 s on 4 vCPUs (AMD EPYC).", "r²SCAN single point with band energies, 4 runs (16 atoms, 49 k-points): from 14 s (bands at 206 k-points) to 22 s (bands at 255 k-points) on 16 vCPUs (AMD EPYC), summing to 71 s.", "BoltzTraP2, band interpolation and Boltzmann transport (16 atoms, 9 bands, 464 irreducible k-points): 4 s on 4 vCPUs (AMD EPYC).", "Together these used 20 vCPU-minutes."]}}